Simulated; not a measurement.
{"step": "SiCl2SiCl3* → SiCl3* + SiCl2*", "face": "CoSi₂(110)", "about": "Part of a network of reactions for the thermal atomic layer deposition of CoSi2 on itself. The slab was cut from the crystal at rev-vdW-DF2's lattice (a = 5.349 Å), and is 7.6 Å thick, with its lowest 60% of atoms held and Co and Si outermost. In rev-vdW-DF2 its surface energy is 16% above that of the lowest face that was tried, (111), at chemical potentials midway between those of the film's equilibria with its two neighbouring solids. In rev-vdW-DF2's tests of this slab with Cl, CO and an adatom, a finer k-mesh than the energies' moved an energy of adsorption by up to 0.03 eV (1.8%), a wider cell (where the site was the same) by 0.02 eV (1.3%), and more held layers by 0.03 eV (1.8%), where the percentages are of those energies' mean size.", "method": "Plane-wave PAW DFT in our DFT code. rev-vdW-DF2 made the structures and vibrations, from starts that learned potentials proposed, and r²SCAN+rVV10, optB88-vdW and RPBE are single points on those structures. optB88-vdW is close kin to rev-vdW-DF2, so their agreement shows little, and RPBE has no dispersion, so it binds large fragments too weakly. A star marks what is adsorbed. Each fragment is alone in its cell on a clean face, where a film that grows is crowded and rough. Energies are electronic, with no zero-point energy unless they say so. The slab is Co30Si60, with its lowest 54 atoms held, in a cell of 1.21 nm² by 27.5 Å, with a dipole correction. Its k-mesh is 2×2 shifted for structures and 3×3 shifted for energies, which are extrapolated from a Gaussian smearing of 0.2 eV. Each energy had a search for lower electronic states. rev-vdW-DF2's also tested for a magnet, and the other methods have spin only where it found one. Wavenumbers are with the slab held still, so by the reduced mass the stretch of a bond to one of its atoms is too low, by up to about half where that atom is much the lighter. Reactants and products are each at their lowest found, and apart, from runs that aren't among those timed here. Atoms count as bonded within 1.22 times the sum of their covalent radii plus 0.1 Å, and hollows of different stacking aren't told apart.", "search": "The learned potential PET-MAD began 18 scans and 40 guesses with the bonds half made, and refined the lowest, which it also tried at 24 other places. Another learned potential climbed from 32 copies of the lowest tops. DFT tried 3 of the lowest paths, and a lower one may exist. Moves between sites and conformers are taken to be faster than the step. One calculator jumped between all these structures, which is the likely cause of any warning on its trajectory's energy.", "known_errors": ["Against 15 barriers of small molecules on Ru, Rh, Ir and NiAl, derived from measurements (three are those of functionals that match molecular beams, one of them RPBE), the mean absolute error was 0.41 eV (46% of the mean size) in rev-vdW-DF2, 0.50 (55%) in r²SCAN+rVV10, 0.35 (39%) in optB88-vdW and 0.16 (18%) in RPBE. On average rev-vdW-DF2 put the 7 from the gas 0.56 eV (77%) too low, the 5 splittings on the surface 0.29 eV (31%) too low and the 3 recombinations 0.28 eV (22%) too high. In rev-vdW-DF2, 29 differences between them of over 0.2 eV (0.87 on average) were 58% off, and 86% had the right sign. So rev-vdW-DF2 missed our pass mark (0.2 eV and 25%, with differences under 50% off and 85% right in sign). RPBE met it. Trends between faces are barely tested. No measured case had a halogen, a precursor or a large ligand, or was on Mo or a silicide.", "A random 162 steps were searched again on PET-MAD alone, about three times as hard and from another seed. In rev-vdW-DF2 its top was over 0.1 eV lower (about 14% of a typical barrier) in 24, and that much higher in 11. Only 10 of the lower ones were converged saddles that lead to the products, and those were at most 0.5 eV lower.", "As a test of the program alone, VASP made r²SCAN+rVV10 single points on the same structures for 1099 steps of smaller fragments without spin. Its barriers differed from our DFT code's by a mean 0.004 eV (0.6% of their mean size), and by at most 0.03."], "outcome": "The top is a saddle that was converged on DFT's forces, with a negative curvature along its mode. DFT relaxations from its two sides gave the structures before and after it. Those could stop at 0.05 eV/Å, so either may be a shelf and no true minimum.", "top_above_the_reactants_eV": {"rev-vdW-DF2": 0.59, "r²SCAN+rVV10": 0.55, "optB88-vdW": 0.69, "RPBE": 0.84, "range": "0.29 eV, 43% of their mean size (0.14 eV without RPBE)"}, "reaction_energy_eV": {"rev-vdW-DF2": -0.4, "r²SCAN+rVV10": -0.51, "optB88-vdW": -0.3, "RPBE": -0.37, "range": "0.21 eV, 53% of their mean size (0.21 eV without RPBE)", "signs": "agree"}, "rates": {"about": "By transition-state theory, at kT/h over the highest in free energy of the top and the two sides, with no tunnelling, diffusion or count of equivalent paths. Where two fragments meet, a constant is per site, and is to be multiplied by both coverages. The adsorbate's atoms vibrate harmonically on a rigid slab, with imaginary modes and those under 50 cm⁻¹ raised to that, which understates the entropy of what is loosely bound.", "°C": [200, 300, 400], "forward": {"rev-vdW-DF2_zero_point_change_to_the_top_eV": -0.03, "rev-vdW-DF2_prefactor_over_the_top_at_300_°C_per_s": "3.7e+12", "log10_rate_constant_per_s": {"rev-vdW-DF2": [6.5, 7.6, 8.4], "r²SCAN+rVV10": [6.9, 8.0, 8.7], "optB88-vdW": [5.5, 6.7, 7.6], "RPBE": [3.8, 5.4, 6.5], "range": [3.1, 2.6, 2.2], "range_without_RPBE": [1.4, 1.3, 1.1]}}, "backward": {"rev-vdW-DF2_zero_point_change_to_the_top_eV": -0.01, "rev-vdW-DF2_prefactor_over_the_top_at_300_°C_per_s": "1.2e+12", "log10_rate_constant_per_s": {"rev-vdW-DF2": [1.7, 3.5, 4.8], "r²SCAN+rVV10": [0.9, 2.9, 4.2], "optB88-vdW": [1.6, 3.4, 4.7], "RPBE": [-0.7, 1.5, 3.1], "range": [2.4, 2.0, 1.7], "range_without_RPBE": [0.8, 0.6, 0.6]}}}, "in_rev-vdW-DF2": {"apart": {"SiCl2SiCl3*": "Si to 1 Co; Cl to 1 Co", "SiCl3*": "Si to 1 Co", "SiCl2*": "Si to 1 Co and 1 Si"}, "along_the_path": {"before": {"eV_against_the_top_on_the_structures_mesh": -0.58, "parting_Si2–Si4_Å": 2.38, "bonded": "Si to 1 Co; Cl to 1 Co"}, "top": {"eV_against_the_top_on_the_structures_mesh": 0.0, "parting_Si2–Si4_Å": 2.81, "bonded": "Si to 1 Co and 1 Si; Si to 1 Si; Cl to 1 Co"}, "after": {"eV_against_the_top_on_the_structures_mesh": -0.71, "parting_Si2–Si4_Å": 4.1, "bonded": "Si to 1 Co and 1 Si; Si to 1 Si; Cl to 1 Co"}}, "at_the_top": {"bonds_to_the_slab_Å": {"Si2–Co(s)": [2.17], "Si2–Si(s)": [2.85], "Si4–Si(s)": [2.6], "Cl5–Co(s)": [2.41]}, "own_bonds_Å": {"Cl1–Si2": 2.1, "Si2–Cl3": 2.08, "Si2–Si4": 2.81, "Si4–Cl5": 2.16, "Si4–Cl6": 2.13, "Si4–Cl7": 2.1}, "bader_charge_e": -0.28, "bader_charges_e": {"Cl1": -0.72, "Si2": 1.51, "Cl3": -0.7, "Si4": 1.71, "Cl5": -0.66, "Cl6": -0.71, "Cl7": -0.69}, "work_function_eV": {"clean": 5.09, "with_it": 5.42}, "d_band_centre_of_the_bonded_atoms_when_clean_eV": -1.17, "largest_move_of_a_slab_atom_Å": 0.22, "wavenumbers_cm-1": "77i 25 38 46 63 83 93 103 111 114 132 164 171 185 225 237 387 420 461 482 515", "structure_Å": "Cl1 0.00 0.00 2.83; Si2 1.28 1.48 2.08; Cl3 2.61 1.83 3.64; Si4 -0.47 3.64 2.50; Cl5 0.97 5.25 2.51; Cl6 -2.31 4.69 2.43; Cl7 -0.61 3.06 4.51; Co(s) 1.92 1.67 0.01; Si(s) 0.06 3.04 0.03; Co(s) 0.73 5.25 0.11"}}, "run_times": ["a search for a fragment's poses with the learned potential PET-MAD (97 atoms): 1,100 s on 16 vCPUs (Intel Xeon).", "a search for a step's saddles with the learned potential PET-MAD (97 atoms): 2,130 s on 16 vCPUs (AMD EPYC).", "rev-vdW-DF2 search for a saddle and its ends in our DFT code, with the learned potential PET-MAD choosing the steps, 2 runs (97 atoms): 608 to 894 s each on 16 vCPUs (AMD EPYC, Intel Xeon).", "rev-vdW-DF2 relaxation of a slab in our DFT code (90 atoms): 25 s on 16 vCPUs (AMD EPYC).", "rev-vdW-DF2 single point on a slab in our DFT code, with a search for lower electronic states, 3 runs (90 to 97 atoms): 54 to 570 s each on 16 vCPUs (Intel Xeon).", "r²SCAN+rVV10 single point on a slab in our DFT code, with a search for lower electronic states, 2 runs (90 to 97 atoms): 206 to 262 s each on 16 vCPUs (AMD EPYC, Intel Xeon).", "optB88-vdW single point on a slab in our DFT code, with a search for lower electronic states, 2 runs (90 to 97 atoms): 79 to 86 s each on 16 vCPUs (AMD EPYC).", "RPBE single point on a slab in our DFT code, with a search for lower electronic states, 2 runs (90 to 97 atoms): 65 to 82 s each on 16 vCPUs (AMD EPYC, Intel Xeon).", "searches for saddles and their ends with a learned potential, and not DFT (97 atoms): 25 s on one shared H100.", "rev-vdW-DF2 force constants of an adsorbate by finite differences in our DFT code, 2 runs (97 atoms): 353 to 486 s each on 16 vCPUs (AMD EPYC)."]}